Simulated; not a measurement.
{"material": "amorphous SiO₂/largely crystalline HfO₂ with an oxide layer of 75% Tb and 25% Pr", "family": "dipole layers between amorphous silica and largely crystalline hafnia", "design": {"dopant": "Pr", "codopant": "Tb", "share": 75}, "added_cations_1e14_per_cm2": {"Pr": 1.81, "Tb": 5.44}, "method": "Learned potentials made this structure. NEP89 quenched the two films, and PET-MAD relaxed them, and then, with every mass set to 25 u, melted the middle of the stack at 5000 K, held it at 3200 K for 4.5 ps, cooled it to 1400 K in 9 ps and then to 100 K, and relaxed it. r²SCAN in our DFT code at 500 eV (PAW, Γ point, dipole correction) then relaxed it for up to 12 steps, towards 0.12 eV/Å. Atoms tagged 0 stayed where the potentials put them, and those tagged 2 moved as one body. The undoped stacks' and crystalline oxides' values were calculated beforehand in our DFT code, with the same PAW files. A threshold shift is the vacuum step of a blank, which is the same stack with a layer of HfO₂, less this stack's. The learned potential is poor for open 4f shells, so it melted La in place of Pr, and only the DFT relaxation tells the two apart. There Pr is trivalent, with its 4f electrons held in the core, so their levels are left out of the gap. The learned potential is poor for open 4f shells, so it melted Y in place of Tb, and only the DFT relaxation tells the two apart. There Tb is trivalent, with its 4f electrons held in the core, so their levels are left out of the gap.", "check_against_measurements": "This method missed its check: for six elements, differences between mean shifts were 0.32 V off, where 0.25 was allowed and predicting no change gives 0.44. That supports a large change's direction, and not its size. The other quantities are unchecked. No measured shift was compared for Pr. No measured shift was compared for Tb.", "limits": "There is no silicon channel, gate metal or fixed charge, and the layer was put at the interface by hand. The potentials have no explicit long-range electrostatics. PET-MAD's energies favour large dipoles more than r²SCAN's do, so it probably exaggerates differences between layers. The slab's free faces can set its gap. The melt's height is fixed by an assumed volume for each oxide, which the added thickness mostly repeats.", "note": "This is one small glass. Its step scatters from glass to glass by 0.6 to 1.2 V, depending on the layer, so only the mean of many is a prediction. A state's shares are as our DFT code divides it among the atoms, and another division would give other shares.", "caution": "Some of these results are doubtful; see the notes after them.", "zero_of_the_shifts": "The blank only adds HfO₂ to HfO₂, which should shift nothing, yet its vacuum step lies 0.26 ± 0.05 V from that of the stack with no layer, for an unknown cause. So the zero of these shifts is unsure by about that much, and those from the blank were mostly more negative than the measured ones.", "threshold_shift_of_all_cells_V": {"mean": -0.464, "standard_error": 0.074, "cells": 128, "mean_from_the_stack_with_no_layer": -0.199}, "r2SCAN": {"vacuum_step_hafnia_less_silica_eV": 0.087, "slab_gap_eV": 3.549, "highest_filled_state_shares": {"Si": 0.0, "O": 0.95, "Hf": 0.02, "Tb": 0.03, "Pr": 0.0}, "lowest_empty_state_shares": {"Si": 0.27, "O": 0.63, "Hf": 0.0, "Tb": 0.09, "Pr": 0.0}, "threshold_shift_V": -1.631, "largest_force_left_eV_per_angstrom": 0.069, "dopants": {"Pr": {"effective_coordination_number": 5.26, "oxygen_bond_angstrom": 2.397, "share_of_its_oxygens_on_Si": 0.17, "share_of_its_oxygens_on_Hf": 0.83}, "Tb": {"effective_coordination_number": 5.01, "oxygen_bond_angstrom": 2.244, "share_of_its_oxygens_on_Si": 0.59, "share_of_its_oxygens_on_Hf": 0.36}}, "Si_O_Si_bridges": 41, "oxygens_on_one_Si": 14, "O_O_bonds": 0}, "structure_from_the_learned_potentials": {"cell_angstrom": [10.5, 10.5, 29.0], "elements": "Si O Si Si Si O O O O Si O O Si O O O O O Si O O Si O O Si Si O Si O Si O O O O Si O O Si O Si O O O Si Si O Si Si Si O Si O O O Si O O O O O O O O Si O O O O O Si O O Hf O Hf O O O O O O Hf O O O Hf Hf O Hf O O Hf Hf Hf O O Hf O Hf O O Hf Hf Hf O Hf O O O Hf O O Hf Hf Hf O O O O O O Hf O O Hf O O O O O O O O O O Hf O O Hf Hf O O O O O Tb Tb O Tb O O O Pr Tb Tb Pr O O O O O Tb O O", "tags": "00001001110001000001110011011001110110111000011011000011100110111100100022121212221221212222211121112112212222112212212112211122222111111211111111111111111111111111", "positions_angstrom": [[8.664, 9.329, 6.14], [10.185, 8.838, 6.079], [7.684, 6.596, 5.993], [7.259, 2.282, 8.419], [4.82, 8.994, 11.646], [2.057, 10.131, 6.061], [5.978, 1.662, 7.625], [3.277, 8.468, 12.008], [0.058, 8.236, 16.31], [2.756, 2.347, 9.022], [9.453, 3.037, 5.146], [3.985, 9.291, 7.536], [4.941, 5.082, 6.166], [9.906, 10.075, 9.678], [10.035, 4.465, 7.395], [1.264, 8.725, 8.125], [8.048, 9.364, 7.66], [1.68, 3.224, 8.192], [7.469, 8.053, 8.46], [5.655, 7.563, 11.722], [3.434, 7.482, 9.517], [2.499, 7.551, 10.876], [6.226, 5.941, 5.65], [8.746, 0.332, 5.53], [5.229, 4.385, 9.137], [10.019, 3.485, 16.96], [8.416, 2.32, 7.304], [8.344, 10.278, 10.246], [4.139, 3.212, 9.272], [5.539, 1.998, 6.08], [4.389, 0.881, 5.809], [2.254, 6.054, 11.422], [9.594, 7.516, 9.093], [7.728, 1.212, 9.576], [3.386, 0.126, 6.851], [2.158, 1.819, 10.412], [4.22, 5.663, 12.976], [2.026, 5.938, 6.014], [8.462, 10.376, 11.847], [5.469, 5.976, 11.972], [6.831, 3.778, 8.989], [6.88, 1.986, 5.157], [7.811, 8.13, 5.392], [4.512, 8.522, 8.838], [0.859, 4.606, 8.309], [0.327, 4.858, 9.77], [2.097, 2.101, 12.021], [1.22, 8.806, 6.503], [2.736, 5.06, 12.632], [5.34, 5.26, 10.492], [9.922, 4.499, 5.766], [8.8, 5.603, 5.371], [1.813, 5.718, 7.615], [5.887, 7.891, 8.319], [8.149, 6.131, 12.876], [2.478, 0.787, 12.849], [5.304, 10.014, 12.752], [4.932, 5.23, 7.77], [3.539, 5.602, 5.548], [1.097, 8.328, 10.661], [2.923, 3.509, 12.163], [0.9, 5.006, 5.25], [4.804, 9.527, 10.101], [0.173, 8.663, 9.351], [7.523, 8.876, 9.918], [6.662, 5.427, 12.892], [4.967, 3.49, 5.856], [1.839, 7.519, 5.761], [9.127, 5.228, 13.761], [8.409, 1.913, 5.733], [7.998, 6.759, 7.608], [3.024, 1.074, 8.094], [6.186, 5.235, 22.328], [7.298, 3.486, 22.037], [2.072, 5.251, 18.664], [10.02, 10.483, 21.84], [10.107, 4.846, 16.148], [7.629, 1.736, 23.851], [8.662, 3.253, 17.837], [4.82, 1.733, 23.803], [10.018, 3.478, 21.836], [3.522, 10.483, 23.426], [8.65, 1.755, 20.02], [2.05, 10.482, 22.034], [7.3, 10.488, 22.038], [4.597, 3.492, 19.638], [0.935, 1.732, 22.317], [5.908, 5.322, 20.03], [0.936, 8.733, 22.319], [2.378, 8.734, 23.849], [2.377, 1.735, 23.843], [8.774, 3.483, 23.424], [0.936, 5.232, 22.318], [9.838, 3.439, 19.833], [5.94, 7.175, 18.119], [5.9, 8.702, 20.207], [6.187, 8.737, 22.326], [3.309, 3.743, 18.032], [9.883, 7.05, 19.69], [0.627, 3.64, 18.178], [4.77, 10.486, 21.843], [4.547, 7.102, 19.638], [4.674, 10.397, 19.744], [8.774, 10.485, 23.426], [7.631, 5.234, 23.854], [9.831, 10.076, 16.154], [10.072, 1.734, 23.796], [4.821, 5.234, 23.802], [2.049, 6.983, 22.036], [6.184, 1.736, 22.327], [8.653, 0.255, 17.91], [7.951, 8.857, 16.236], [3.523, 6.982, 23.428], [3.52, 3.483, 23.426], [10.012, 10.45, 19.67], [10.017, 6.982, 21.836], [4.82, 8.732, 23.799], [3.428, 5.303, 20.09], [2.377, 5.233, 23.848], [3.027, 10.233, 16.666], [5.986, 1.747, 20.221], [8.776, 6.983, 23.427], [7.63, 8.739, 23.853], [0.861, 6.897, 18.34], [7.264, 1.711, 18.612], [3.339, 6.703, 17.88], [4.769, 6.983, 21.843], [10.072, 5.231, 23.793], [4.769, 3.483, 21.844], [2.049, 3.485, 22.031], [10.072, 8.728, 23.795], [8.113, 7.526, 13.723], [8.699, 5.126, 19.747], [0.582, 8.749, 20.254], [0.686, 1.698, 20.105], [7.336, 8.797, 18.175], [0.693, 5.167, 20.237], [7.298, 6.986, 22.043], [1.984, 8.433, 17.29], [7.171, 5.337, 18.323], [6.069, 0.02, 18.238], [8.65, 8.835, 19.696], [0.898, 10.209, 14.798], [3.602, 1.597, 19.504], [0.671, 10.216, 17.943], [3.201, 9.71, 14.514], [8.88, 5.512, 9.479], [6.133, 3.424, 18.266], [7.09, 9.424, 13.992], [0.523, 2.362, 12.523], [8.534, 6.953, 18.078], [2.716, 7.83, 15.565], [2.158, 1.57, 17.723], [0.136, 3.837, 14.161], [8.928, 6.733, 15.791], [4.8, 6.654, 15.805], [5.278, 8.605, 15.03], [8.829, 0.218, 14.502], [0.008, 2.286, 16.002], [3.452, 8.889, 19.229], [1.819, 5.064, 13.925], [10.408, 0.239, 12.978], [7.046, 5.588, 16.338], [8.491, 6.215, 11.332]]}, "structure_after_r2SCAN": {"cell_angstrom": [10.5, 10.5, 29.0], "elements": "Si O Si Si Si O O O O Si O O Si O O O O O Si O O Si O O Si Si O Si O Si O O O O Si O O Si O Si O O O Si Si O Si Si Si O Si O O O Si O O O O O O O O Si O O O O O Si O O Hf O Hf O O O O O O Hf O O O Hf Hf O Hf O O Hf Hf Hf O O Hf O Hf O O Hf Hf Hf O Hf O O O Hf O O Hf Hf Hf O O O O O O Hf O O Hf O O O O O O O O O O Hf O O Hf Hf O O O O O Tb Tb O Tb O O O Pr Tb Tb Pr O O O O O Tb O O", "tags": "00001001110001000001110011011001110110111000011011000011100110111100100022121212221221212222211121112112212222112212212112211122222111111211111111111111111111111111", "positions_angstrom": [[8.664, 9.329, 6.14], [10.185, 8.838, 6.079], [7.684, 6.596, 5.993], [7.259, 2.282, 8.419], [4.843, 9.058, 11.606], [2.057, 10.131, 6.061], [5.978, 1.662, 7.625], [3.292, 8.556, 11.973], [0.187, 8.325, 16.21], [2.771, 2.356, 9.007], [9.453, 3.037, 5.146], [3.985, 9.291, 7.536], [4.941, 5.082, 6.166], [9.899, 10.082, 9.653], [10.035, 4.465, 7.395], [1.264, 8.725, 8.125], [8.048, 9.364, 7.66], [1.68, 3.224, 8.192], [7.469, 8.053, 8.46], [5.639, 7.608, 11.664], [3.425, 7.5, 9.514], [2.505, 7.613, 10.88], [6.226, 5.941, 5.65], [8.746, 0.332, 5.53], [5.232, 4.394, 9.14], [10.158, 3.545, 16.831], [8.416, 2.32, 7.304], [8.343, 10.277, 10.234], [4.148, 3.219, 9.254], [5.539, 1.998, 6.08], [4.389, 0.881, 5.809], [2.262, 6.125, 11.438], [9.61, 7.515, 9.063], [7.727, 1.214, 9.569], [3.386, 0.126, 6.851], [2.189, 1.82, 10.389], [4.257, 5.716, 12.968], [2.026, 5.938, 6.014], [8.465, 10.391, 11.826], [5.493, 6.028, 11.95], [6.825, 3.776, 8.978], [6.88, 1.986, 5.157], [7.811, 8.13, 5.392], [4.512, 8.522, 8.838], [0.859, 4.606, 8.309], [0.331, 4.863, 9.77], [2.175, 2.175, 11.979], [1.22, 8.806, 6.503], [2.775, 5.115, 12.618], [5.355, 5.278, 10.484], [9.922, 4.499, 5.766], [8.8, 5.603, 5.371], [1.813, 5.718, 7.615], [5.887, 7.891, 8.319], [8.168, 6.258, 12.796], [2.63, 0.925, 12.841], [5.355, 10.101, 12.662], [4.932, 5.23, 7.77], [3.539, 5.602, 5.548], [1.091, 8.371, 10.664], [2.979, 3.598, 12.065], [0.9, 5.006, 5.25], [4.811, 9.565, 10.055], [0.17, 8.67, 9.344], [7.531, 8.873, 9.913], [6.698, 5.516, 12.874], [4.967, 3.49, 5.856], [1.839, 7.519, 5.761], [9.217, 5.364, 13.596], [8.409, 1.913, 5.733], [7.998, 6.759, 7.608], [3.024, 1.074, 8.094], [6.344, 5.319, 22.166], [7.456, 3.569, 21.875], [2.233, 5.333, 18.522], [10.177, 10.567, 21.678], [10.139, 4.894, 16.003], [7.786, 1.82, 23.689], [8.812, 3.279, 17.694], [4.977, 1.817, 23.641], [10.176, 3.562, 21.673], [3.68, 10.566, 23.264], [8.787, 1.842, 19.9], [2.208, 10.566, 21.872], [7.457, 10.571, 21.876], [4.747, 3.564, 19.484], [1.092, 1.816, 22.154], [6.058, 5.425, 19.867], [1.094, 8.816, 22.157], [2.535, 8.817, 23.687], [2.535, 1.819, 23.68], [8.932, 3.566, 23.262], [1.094, 5.315, 22.156], [9.977, 3.521, 19.686], [6.078, 7.273, 17.961], [6.06, 8.788, 20.037], [6.345, 8.821, 22.164], [3.455, 3.815, 17.891], [10.04, 7.132, 19.534], [0.772, 3.746, 18.019], [4.928, 10.569, 21.681], [4.695, 7.18, 19.501], [4.814, 10.472, 19.584], [8.931, 10.569, 23.264], [7.788, 5.318, 23.691], [9.97, 10.168, 16.052], [10.229, 1.817, 23.634], [4.978, 5.318, 23.64], [2.206, 7.066, 21.873], [6.341, 1.82, 22.165], [8.79, 0.324, 17.806], [8.103, 8.98, 16.103], [3.68, 7.066, 23.265], [3.678, 3.566, 23.264], [10.144, 10.528, 19.53], [10.175, 7.065, 21.674], [4.978, 8.816, 23.637], [3.574, 5.38, 19.954], [2.535, 5.316, 23.686], [3.16, 10.354, 16.596], [6.128, 1.828, 20.065], [8.934, 7.067, 23.265], [7.788, 8.823, 23.691], [1.012, 6.965, 18.188], [7.411, 1.79, 18.481], [3.504, 6.771, 17.73], [4.927, 7.067, 21.681], [10.23, 5.315, 23.63], [4.927, 3.567, 21.682], [2.207, 3.568, 21.869], [10.23, 8.812, 23.633], [8.158, 7.648, 13.63], [8.838, 5.193, 19.568], [0.735, 8.83, 20.083], [0.844, 1.783, 19.904], [7.478, 8.892, 18.06], [0.838, 5.248, 20.078], [7.456, 7.07, 21.881], [2.113, 8.532, 17.177], [7.305, 5.43, 18.178], [6.212, 0.107, 18.085], [8.797, 8.91, 19.566], [1.009, 10.232, 14.663], [3.75, 1.673, 19.38], [0.794, 10.302, 17.804], [3.365, 9.844, 14.466], [8.869, 5.501, 9.462], [6.288, 3.513, 18.124], [7.209, 9.595, 13.907], [0.586, 2.392, 12.42], [8.668, 7.047, 17.936], [2.838, 7.946, 15.454], [2.245, 1.684, 17.677], [0.131, 3.867, 14.038], [9.063, 6.85, 15.663], [4.961, 6.799, 15.74], [5.423, 8.784, 14.964], [8.976, 0.398, 14.409], [0.181, 2.348, 15.887], [3.594, 8.953, 19.107], [1.862, 5.063, 13.906], [10.52, 0.255, 12.87], [7.15, 5.696, 16.19], [8.415, 6.357, 11.235]]}, "notes_on_the_results": {"known_limit": "Where our DFT code holds a lanthanide's 4f shell in the core, it uses pslibrary's PAW files with an added f projector. That projector was set by agreement with VASP, so a repeat in VASP isn't wholly independent. "}, "run_times": ["melt and quench of 2 cells with the learned potential PET-MAD, 64 runs (164 atoms): 2,642 to 5,636 s each on 4 vCPUs (AMD EPYC, Intel Xeon).", "r²SCAN relaxation in our DFT code, 128 runs (164 atoms): 145 to 1,518 s each on 16 vCPUs (AMD EPYC, Intel Xeon).", "HSE06 single point in our DFT code, 4 runs (164 atoms): 459 to 726 s each on 16 vCPUs (AMD EPYC)."]}